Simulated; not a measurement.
{"material": "amorphous SiO₂/largely crystalline HfO₂ with an oxide layer of 75% Ga and 25% Te", "family": "dipole layers between amorphous silica and largely crystalline hafnia", "design": {"dopant": "Te", "codopant": "Ga", "share": 75}, "added_cations_1e14_per_cm2": {"Ga": 5.44, "Te": 1.81}, "method": "Learned potentials made this structure. NEP89 quenched the two films, and PET-MAD relaxed them, and then, with every mass set to 25 u, melted the middle of the stack at 5000 K, held it at 3200 K for 4.5 ps, cooled it to 1400 K in 9 ps and then to 100 K, and relaxed it. r²SCAN at 500 eV (PAW, Γ point, dipole correction) then relaxed it for up to 12 steps, towards 0.12 eV/Å. Atoms tagged 0 stayed where the potentials put them, and those tagged 2 moved as one body. The undoped stacks' and crystalline oxides' values were calculated beforehand in the DFT code, with the same PAW files. A threshold shift is the vacuum step of a blank, which is the same stack with a layer of HfO₂, less this stack's.", "check_against_measurements": "This method missed its check: for six elements, differences between mean shifts were 0.32 V off, where 0.25 was allowed and predicting no change gives 0.44. That supports a large change's direction, and not its size. The other quantities are unchecked. No measured shift was compared for Ga. No measured shift was compared for Te.", "limits": "There is no silicon channel, gate metal or fixed charge, and the layer was put at the interface by hand. The potentials have no explicit long-range electrostatics. PET-MAD's energies favour large dipoles more than r²SCAN's do, so it probably exaggerates differences between layers. The slab's free faces can set its gap. The melt's height is fixed by an assumed volume for each oxide, which the added thickness mostly repeats.", "note": "This is one small glass. Its step scatters from glass to glass by 0.6 to 1.2 V, depending on the layer, so only the mean of many is a prediction. A state's shares are as the DFT code divides it among the atoms, and another division would give other shares.", "zero_of_the_shifts": "The blank only adds HfO₂ to HfO₂, which should shift nothing, yet its vacuum step lies 0.26 ± 0.05 V from that of the stack with no layer, for an unknown cause. So the zero of these shifts is unsure by about that much, and those from the blank were mostly more negative than the measured ones. This layer's mean shift is negative from the blank and positive from the stack with no layer, so the calculation doesn't show which way it moves a threshold.", "threshold_shift_of_all_cells_V": {"mean": -0.071, "standard_error": 0.067, "cells": 128, "mean_from_the_stack_with_no_layer": 0.193}, "r2SCAN": {"vacuum_step_hafnia_less_silica_eV": -1.353, "slab_gap_eV": 3.815, "highest_filled_state_shares": {"O": 0.94, "Si": 0.0, "Hf": 0.05, "Ga": 0.0, "Te": 0.0}, "lowest_empty_state_shares": {"O": 0.46, "Si": 0.01, "Hf": 0.09, "Ga": 0.03, "Te": 0.41}, "threshold_shift_V": -0.488, "largest_force_left_eV_per_angstrom": 0.12, "dopants": {"Ga": {"effective_coordination_number": 3.85, "oxygen_bond_angstrom": 1.838, "share_of_its_oxygens_on_Si": 0.55, "share_of_its_oxygens_on_Hf": 0.5}, "Te": {"effective_coordination_number": 2.99, "oxygen_bond_angstrom": 1.886, "share_of_its_oxygens_on_Si": 0.17, "share_of_its_oxygens_on_Hf": 0.67}}, "Si_O_Si_bridges": 41, "oxygens_on_one_Si": 14, "O_O_bonds": 0}, "structure_from_the_learned_potentials": {"cell_angstrom": [10.5, 10.5, 29.0], "elements": "O Si O Si O O Si Si O Si O Si O O O O Si O O O O Si Si O O O Si O O O O O Si O O O O Si O O O O Si O O Si Si Si O O O Si O O Si O O O O O O Si Si O O O O O Si Si Si Si O Hf O O Hf O O O Hf Hf O O O Hf O Hf O Hf O O Hf O O O O Hf O O O O O Hf Hf O O Hf Hf O O Hf Hf O Hf O O Hf O O O O O O O O Hf O Hf O Hf O O O O O O Hf O O O Hf Hf Hf O Ga Te O O O O O O Ga O O Ga O Te O O Ga Ga O Ga", "tags": "001110000111110001010111100110010101011101101011111100110110000000000011112222222112121111212222121111112121222222222121111222211122121211112111111111111111111111111", "positions_angstrom": [[10.264, 2.8, 5.413], [2.263, 7.018, 6.957], [4.72, 5.347, 12.181], [6.285, 8.802, 12.4], [3.098, 8.736, 10.832], [3.798, 2.827, 8.202], [10.419, 5.594, 7.453], [8.931, 3.667, 5.922], [3.517, 6.931, 5.954], [6.518, 10.055, 15.063], [6.961, 1.173, 10.131], [3.808, 2.388, 9.728], [7.357, 7.592, 12.46], [4.371, 0.894, 9.992], [2.628, 7.058, 8.538], [5.298, 7.05, 7.778], [6.586, 6.3, 8.37], [0.362, 3.93, 14.703], [7.691, 7.498, 8.435], [8.99, 6.844, 10.673], [1.378, 5.684, 6.774], [0.359, 2.38, 14.241], [2.324, 9.837, 11.806], [9.287, 2.537, 9.956], [0.925, 10.281, 11.081], [4.754, 1.205, 6.261], [3.985, 2.627, 6.598], [6.039, 9.414, 10.901], [0.595, 2.213, 12.604], [5.816, 10.239, 8.231], [1.142, 0.468, 6.043], [4.842, 10.014, 15.317], [9.658, 3.0, 8.483], [2.89, 0.812, 12.25], [2.437, 2.69, 6.049], [2.81, 3.586, 12.478], [10.167, 6.987, 8.229], [5.676, 4.688, 11.013], [4.761, 3.495, 10.407], [6.83, 9.935, 13.486], [7.506, 3.908, 5.135], [0.866, 7.909, 10.232], [5.809, 0.13, 9.822], [3.308, 9.922, 7.353], [9.841, 8.434, 12.822], [5.055, 7.336, 6.191], [0.39, 9.422, 9.815], [9.068, 7.601, 9.266], [6.162, 5.724, 9.849], [6.998, 3.965, 11.618], [9.315, 9.199, 9.553], [3.075, 5.232, 12.214], [1.452, 8.335, 6.449], [1.031, 9.946, 8.45], [2.388, 7.395, 10.101], [2.283, 2.422, 10.315], [5.306, 8.948, 5.967], [2.63, 5.97, 10.83], [4.891, 8.279, 13.005], [5.923, 6.235, 5.325], [10.247, 4.506, 8.635], [1.723, 9.815, 7.028], [6.281, 4.722, 5.897], [6.855, 5.044, 7.386], [4.933, 3.802, 5.969], [8.547, 2.899, 7.304], [9.44, 5.187, 6.232], [0.447, 2.175, 7.898], [0.943, 2.064, 6.328], [4.836, 10.209, 6.926], [2.072, 2.215, 11.91], [8.937, 7.175, 12.275], [3.546, 7.581, 15.57], [0.732, 7.835, 17.04], [0.615, 6.471, 23.801], [0.61, 8.913, 23.863], [9.364, 2.525, 23.44], [2.36, 6.52, 21.842], [4.11, 6.47, 23.8], [2.362, 1.273, 21.858], [2.361, 7.766, 23.432], [4.154, 3.974, 18.508], [5.617, 2.508, 17.928], [9.361, 9.245, 22.05], [3.29, 2.851, 16.886], [5.864, 2.525, 23.44], [4.116, 0.047, 20.228], [5.927, 1.369, 19.706], [1.533, 5.99, 17.992], [2.167, 6.916, 19.772], [5.858, 6.524, 21.842], [1.844, 1.893, 14.84], [0.614, 5.108, 22.324], [2.362, 3.991, 22.043], [7.612, 8.913, 23.865], [0.612, 3.67, 23.859], [0.519, 7.937, 20.051], [9.361, 7.769, 23.433], [7.664, 0.049, 20.096], [4.542, 2.325, 14.78], [0.827, 9.376, 15.806], [7.256, 9.016, 16.064], [7.522, 2.619, 19.802], [9.309, 6.928, 19.746], [4.112, 10.36, 22.341], [0.654, 0.635, 20.026], [9.364, 6.521, 21.846], [7.905, 4.153, 18.47], [7.613, 10.361, 22.343], [5.863, 3.996, 22.045], [7.613, 1.228, 23.818], [2.362, 2.523, 23.441], [0.612, 10.36, 22.341], [9.366, 3.991, 22.041], [7.615, 5.107, 22.322], [0.615, 1.226, 23.817], [4.11, 8.911, 23.861], [9.288, 1.388, 19.679], [4.113, 1.225, 23.816], [5.824, 10.388, 18.117], [4.012, 5.361, 20.037], [2.098, 3.324, 19.017], [2.341, 8.403, 18.173], [5.863, 9.249, 22.053], [7.615, 3.67, 23.855], [5.862, 1.277, 21.858], [5.861, 7.767, 23.432], [4.121, 7.879, 20.053], [7.767, 9.389, 18.008], [8.765, 0.672, 17.755], [4.112, 5.107, 22.324], [2.361, 9.246, 22.05], [7.633, 5.492, 20.259], [9.363, 1.272, 21.86], [5.251, 7.629, 17.784], [7.61, 6.473, 23.796], [9.836, 3.107, 18.852], [2.504, 1.476, 19.695], [0.604, 5.407, 20.291], [7.422, 7.916, 19.425], [4.111, 3.668, 23.857], [4.737, 1.322, 16.592], [4.081, 9.254, 18.603], [5.827, 6.594, 19.728], [6.783, 1.043, 15.676], [0.601, 4.468, 18.694], [3.035, 3.408, 15.074], [8.044, 3.438, 16.684], [2.158, 9.103, 13.305], [3.977, 5.227, 16.733], [9.436, 5.834, 12.999], [3.26, 0.566, 17.923], [9.626, 1.541, 14.811], [0.459, 8.613, 14.218], [4.283, 2.577, 20.021], [6.019, 5.098, 18.346], [7.707, 2.63, 10.712], [9.486, 8.291, 17.932], [5.063, 6.614, 16.165], [2.201, 5.884, 13.384], [9.364, 5.572, 18.27], [8.454, 1.781, 16.185], [3.758, 8.848, 14.267], [0.42, 6.948, 15.208], [0.429, 5.585, 13.98]]}, "structure_after_r2SCAN": {"cell_angstrom": [10.5, 10.5, 29.0], "elements": "O Si O Si O O Si Si O Si O Si O O O O Si O O O O Si Si O O O Si O O O O O Si O O O O Si O O O O Si O O Si Si Si O O O Si O O Si O O O O O O Si Si O O O O O Si Si Si Si O Hf O O Hf O O O Hf Hf O O O Hf O Hf O Hf O O Hf O O O O Hf O O O O O Hf Hf O O Hf Hf O O Hf Hf O Hf O O Hf O O O O O O O O Hf O Hf O Hf O O O O O O Hf O O O Hf Hf Hf O Ga Te O O O O O O Ga O O Ga O Te O O Ga Ga O Ga", "tags": "001110000111110001010111100110010101011101101011111100110110000000000011112222222112121111212222121111112121222222222121111222211122121211112111111111111111111111111", "positions_angstrom": [[10.264, 2.8, 5.413], [2.263, 7.018, 6.957], [4.764, 5.363, 12.187], [6.298, 8.81, 12.357], [3.116, 8.801, 10.785], [3.798, 2.827, 8.202], [10.419, 5.594, 7.453], [8.931, 3.667, 5.922], [3.517, 6.931, 5.954], [6.586, 10.151, 14.953], [6.967, 1.143, 10.184], [3.838, 2.404, 9.724], [7.371, 7.607, 12.439], [4.38, 0.903, 9.987], [2.628, 7.058, 8.538], [5.298, 7.05, 7.778], [6.586, 6.3, 8.37], [0.441, 4.004, 14.674], [7.691, 7.498, 8.435], [9.002, 6.839, 10.664], [1.378, 5.684, 6.774], [0.432, 2.462, 14.194], [2.338, 9.899, 11.759], [9.275, 2.528, 9.948], [0.924, 10.321, 11.059], [4.754, 1.205, 6.261], [3.985, 2.627, 6.598], [6.016, 9.369, 10.848], [0.629, 2.289, 12.557], [5.816, 10.239, 8.231], [1.142, 0.468, 6.043], [4.914, 10.111, 15.236], [9.658, 3.0, 8.483], [2.909, 0.867, 12.214], [2.437, 2.69, 6.049], [2.843, 3.645, 12.43], [10.167, 6.987, 8.229], [5.709, 4.694, 11.02], [4.807, 3.493, 10.406], [6.852, 9.999, 13.372], [7.506, 3.908, 5.135], [0.886, 7.924, 10.25], [5.807, 0.122, 9.818], [3.308, 9.922, 7.353], [9.854, 8.479, 12.763], [5.055, 7.336, 6.191], [0.393, 9.428, 9.816], [9.069, 7.601, 9.261], [6.177, 5.727, 9.849], [7.034, 3.977, 11.624], [9.322, 9.194, 9.559], [3.118, 5.291, 12.192], [1.452, 8.335, 6.449], [1.031, 9.946, 8.45], [2.415, 7.44, 10.089], [2.304, 2.465, 10.282], [5.306, 8.948, 5.967], [2.704, 6.024, 10.808], [4.919, 8.299, 13.01], [5.923, 6.235, 5.325], [10.247, 4.506, 8.635], [1.723, 9.815, 7.028], [6.281, 4.722, 5.897], [6.855, 5.044, 7.386], [4.933, 3.802, 5.969], [8.547, 2.899, 7.304], [9.44, 5.187, 6.232], [0.447, 2.175, 7.898], [0.943, 2.064, 6.328], [4.836, 10.209, 6.926], [2.101, 2.273, 11.871], [8.953, 7.203, 12.258], [3.574, 7.719, 15.543], [0.826, 7.97, 16.966], [0.721, 6.633, 23.666], [0.716, 9.074, 23.727], [9.47, 2.687, 23.304], [2.466, 6.682, 21.707], [4.216, 6.632, 23.664], [2.468, 1.434, 21.723], [2.467, 7.928, 23.296], [4.275, 4.102, 18.378], [5.724, 2.626, 17.799], [9.467, 9.407, 21.914], [3.402, 2.971, 16.766], [5.97, 2.686, 23.305], [4.218, 0.192, 20.095], [6.036, 1.505, 19.574], [1.654, 6.124, 17.863], [2.286, 7.05, 19.644], [5.964, 6.686, 21.706], [1.932, 1.988, 14.762], [0.72, 5.269, 22.189], [2.468, 4.152, 21.907], [7.718, 9.075, 23.729], [0.718, 3.831, 23.723], [0.625, 8.064, 19.9], [9.467, 7.93, 23.297], [7.772, 0.189, 19.965], [4.621, 2.414, 14.642], [0.897, 9.496, 15.716], [7.34, 9.124, 15.949], [7.641, 2.753, 19.659], [9.405, 7.068, 19.611], [4.218, 10.521, 22.205], [0.763, 0.779, 19.9], [9.47, 6.682, 21.71], [8.027, 4.285, 18.338], [7.719, 10.522, 22.207], [5.969, 4.157, 21.91], [7.719, 1.389, 23.682], [2.468, 2.684, 23.305], [0.718, 10.521, 22.206], [9.472, 4.152, 21.905], [7.721, 5.269, 22.186], [0.721, 1.387, 23.682], [4.216, 9.073, 23.725], [9.4, 1.526, 19.543], [4.219, 1.387, 23.68], [5.928, 10.515, 18.0], [4.121, 5.505, 19.896], [2.208, 3.461, 18.884], [2.444, 8.552, 18.076], [5.969, 9.411, 21.917], [7.721, 3.832, 23.72], [5.968, 1.438, 21.723], [5.967, 7.929, 23.296], [4.243, 8.02, 19.933], [7.853, 9.517, 17.895], [8.855, 0.796, 17.636], [4.218, 5.268, 22.188], [2.467, 9.407, 21.914], [7.75, 5.631, 20.118], [9.469, 1.433, 21.724], [5.361, 7.753, 17.651], [7.716, 6.634, 23.66], [9.956, 3.238, 18.718], [2.609, 1.612, 19.554], [0.715, 5.543, 20.156], [7.506, 8.055, 19.31], [4.217, 3.83, 23.721], [4.833, 1.44, 16.47], [4.19, 9.382, 18.484], [5.936, 6.724, 19.595], [6.86, 1.146, 15.542], [0.718, 4.605, 18.559], [3.126, 3.49, 14.962], [8.133, 3.552, 16.557], [2.176, 9.165, 13.249], [4.083, 5.367, 16.623], [9.455, 5.881, 13.013], [3.366, 0.69, 17.794], [9.705, 1.606, 14.736], [0.462, 8.7, 14.158], [4.39, 2.714, 19.888], [6.134, 5.22, 18.22], [7.708, 2.612, 10.737], [9.57, 8.431, 17.836], [5.123, 6.761, 16.037], [2.237, 5.949, 13.35], [9.483, 5.712, 18.13], [8.52, 1.887, 16.08], [3.771, 8.959, 14.216], [0.461, 7.052, 15.159], [0.472, 5.666, 13.966]]}, "run_times": ["melt and quench of 2 cells with the learned potential PET-MAD, 64 runs (165 atoms): 2,039 to 6,008 s each on 4 vCPUs (AMD EPYC, Intel Xeon).", "r²SCAN relaxation, 128 runs (165 atoms): 120 to 684 s each on 16 vCPUs (AMD EPYC, Intel Xeon).", "HSE06 single point, 4 runs (165 atoms): 611 to 783 s each on 16 vCPUs (AMD EPYC)."]}